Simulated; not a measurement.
{"step": "RuHF4* + H* → RuF4* + H2*", "face": "RuAl(110)", "about": "Part of a network of reactions for the thermal atomic layer deposition of RuAl on itself. The slab was cut from the crystal at rev-vdW-DF2's lattice (a = 2.993 Å), and is 6.3 Å thick, with its lowest 50% of atoms held and Al and Ru outermost. In rev-vdW-DF2 its surface energy is 42% above that of the lowest face that was tried, (100), at chemical potentials midway between those of the film's equilibria with its two neighbouring solids. In rev-vdW-DF2's tests of this slab with Cl, CO and an adatom, a finer k-mesh than the energies' moved an energy of adsorption by up to 0.007 eV (0.4%), a wider cell (where the site was the same) by 0.01 eV (0.6%), and more held layers by 0.05 eV (2.7%), where the percentages are of those energies' mean size. The clean slab has no moment in rev-vdW-DF2, but r²SCAN+rVV10 has a magnetic state that is 1 meV an atom lower, which isn't used.", "method": "Plane-wave PAW DFT in our DFT code. rev-vdW-DF2 made the structures and vibrations, from starts that learned potentials proposed, and r²SCAN+rVV10, optB88-vdW and RPBE are single points on those structures. optB88-vdW is close kin to rev-vdW-DF2, so their agreement shows little, and RPBE has no dispersion, so it binds large fragments too weakly. A star marks what is adsorbed. Each fragment is alone in its cell on a clean face, where a film that grows is crowded and rough. Energies are electronic, with no zero-point energy unless they say so. The slab is Al32Ru32, with its lowest 32 atoms held, in a cell of 1.01 nm² by 22.5 Å, with a dipole correction. Its k-mesh is 2×2 shifted for structures and 3×3 for energies, which are extrapolated from a Gaussian smearing of 0.2 eV. Each energy had a search for lower electronic states. rev-vdW-DF2's also tested for a magnet, and the other methods have spin only where it found one. Wavenumbers are with the slab held still, so by the reduced mass the stretch of a bond to one of its atoms is too low, by up to about half where that atom is much the lighter. Reactants and products are each at their lowest found, and apart, from runs that aren't among those timed here. For a metal complex that any cycle doses, a whole silane, H2, O2, O3 and N2O, that is only among the forms in which it lands from the gas. Atoms count as bonded within 1.22 times the sum of their covalent radii plus 0.1 Å, and hollows of different stacking aren't told apart.", "search": "The learned potential PET-MAD began 36 scans and 80 guesses with the bonds half made, and refined the lowest, which it also tried at 24 other places. Another learned potential climbed from 32 copies of the lowest tops. DFT tried 1 of the lowest paths, and a lower one may exist. Moves between sites and conformers are taken to be faster than the step. One calculator jumped between all these structures, which is the likely cause of any warning on its trajectory's energy.", "known_errors": ["Against 15 barriers of small molecules on Ru, Rh, Ir and NiAl, derived from measurements (three are those of functionals that match molecular beams, one of them RPBE), the mean absolute error was 0.41 eV (46% of the mean size) in rev-vdW-DF2, 0.50 (55%) in r²SCAN+rVV10, 0.35 (39%) in optB88-vdW and 0.16 (18%) in RPBE. On average rev-vdW-DF2 put the 7 from the gas 0.56 eV (77%) too low, the 5 splittings on the surface 0.29 eV (31%) too low and the 3 recombinations 0.28 eV (22%) too high. In rev-vdW-DF2, 29 differences between them of over 0.2 eV (0.87 on average) were 58% off, and 86% had the right sign. So rev-vdW-DF2 missed our pass mark (0.2 eV and 25%, with differences under 50% off and 85% right in sign). RPBE met it. Trends between faces are barely tested. No measured case had a halogen, a precursor or a large ligand, or was on Mo or a silicide.", "In all 26 whole reactions that were checked against tabulated enthalpies (of metal halides, carbonyls and RuO₄), all four methods put the way from the gaseous precursor to the film too far uphill, by a mean 1.6 to 1.9 eV a molecule (47% to 57% of the mean size). Their spread doesn't show this error, and how it's shared among the steps is unknown.", "A random 162 steps were searched again on PET-MAD alone, about three times as hard and from another seed. In rev-vdW-DF2 its top was over 0.1 eV lower (about 14% of a typical barrier) in 24, and that much higher in 11. Only 10 of the lower ones were converged saddles that lead to the products, and those were at most 0.5 eV lower.", "As a test of the program alone, VASP made r²SCAN+rVV10 single points on the same structures for 1099 steps of smaller fragments without spin. Its barriers differed from our DFT code's by a mean 0.004 eV (0.6% of their mean size), and by at most 0.03."], "outcome": "On the lowest proposed path DFT couldn't converge this step's saddle, so the barrier is only an estimate, which may be too high or too low. The top is no stationary point: DFT relaxed it with its reacting coordinates held where PET-MAD's path was highest, and with springs on any other bond within the adsorbate that was about to part. ", "reaction_energy_eV": {"rev-vdW-DF2": -0.19, "r²SCAN+rVV10": -0.1, "optB88-vdW": -0.35, "RPBE": -0.07, "range": "0.28 eV, 158% of their mean size (0.25 eV without RPBE)", "signs": "agree"}, "in_rev-vdW-DF2": {"apart": {"RuHF4*": "Ru to 2 Al and 2 Ru; F to 1 Al (×2); F to 1 Ru; H to 1 Ru", "H*": "H to 2 Ru", "RuF4*": "Ru to 4 Al and 1 Ru; F to 1 Al (×4)", "H2*": "H to 1 Ru (×2)"}, "at_the_top": {"bonds_to_the_slab_Å": {"Ru1–Al(s)": [2.38, 3.15], "Ru1–Ru(s)": [2.61, 2.88], "F2–Ru(s)": [2.14], "F3–Al(s)": [2.4], "F4–Al(s)": [1.82], "F5–Ru(s)": [2.16], "H6–Ru(s)": [1.71], "H6–Al(s)": [2.01], "H7–Ru(s)": [1.63]}, "own_bonds_Å": {"Ru1–F2": 1.99, "Ru1–F3": 2.09, "Ru1–F4": 2.21, "Ru1–F5": 2.0}, "bader_charge_e": -2.28, "bader_charges_e": {"Ru1": 0.64, "F2": -0.6, "F3": -0.69, "F4": -0.82, "F5": -0.61, "H6": -0.13, "H7": -0.07}, "work_function_eV": {"clean": 4.91, "with_it": 5.42}, "d_band_centre_of_the_bonded_atoms_when_clean_eV": -0.83, "largest_move_of_a_slab_atom_Å": 0.36, "structure_Å": "Ru1 0.00 0.00 1.95; F2 -1.80 -0.78 2.26; F3 0.53 -2.02 1.91; F4 1.79 1.27 2.09; F5 -0.76 1.84 2.14; H6 1.99 -0.64 1.20; H7 3.13 -1.00 1.57; Al(s) 2.23 1.54 0.35; Al(s) 0.56 -0.86 -0.19; Ru(s) -0.41 1.72 0.02; Ru(s) -2.10 -0.81 0.14; Ru(s) 3.13 -0.88 -0.05"}}, "notes_on_the_results": {"doubts": ["RuF4* has a moment, but r²SCAN+rVV10 would make the whole slab a magnet. So that method ran without spin, and its energy includes rev-vdW-DF2's change with spin, of -0.00 eV."]}, "run_times": ["a search for a fragment's poses with the learned potential PET-MAD (70 atoms): 621 s on 16 vCPUs (AMD EPYC).", "a search for a step's saddles with the learned potential PET-MAD (71 atoms): 2,740 s on 16 vCPUs (Intel Xeon).", "rev-vdW-DF2 search for a saddle and its ends in our DFT code, with the learned potential PET-MAD choosing the steps, 2 runs (71 atoms): 1,130 to 1,371 s each on 16 vCPUs (AMD EPYC, Intel Xeon).", "rev-vdW-DF2 relaxation of a slab in our DFT code (64 atoms): 22 s on 16 vCPUs (AMD EPYC).", "rev-vdW-DF2 single point on a slab in our DFT code, with a search for lower electronic states, 3 runs (64 to 71 atoms): 40 to 566 s each on 16 vCPUs (AMD EPYC, Intel Xeon).", "r²SCAN+rVV10 single point on a slab in our DFT code, with a search for lower electronic states, 2 runs (64 to 71 atoms): 60 to 185 s each on 16 vCPUs (AMD EPYC, Intel Xeon).", "optB88-vdW single point on a slab in our DFT code, with a search for lower electronic states, 2 runs (64 to 71 atoms): 60 to 61 s each on 16 vCPUs (Intel Xeon).", "RPBE single point on a slab in our DFT code, with a search for lower electronic states, 2 runs (64 to 71 atoms): 22 to 23 s each on 16 vCPUs (AMD EPYC, Intel Xeon).", "searches for saddles and their ends with a learned potential, and not DFT (71 atoms): 30 s on one shared H100.", "rev-vdW-DF2 force constants of an adsorbate by finite differences in our DFT code, 2 runs (71 atoms): 154 to 365 s each on 16 vCPUs (AMD EPYC, Intel Xeon)."]}